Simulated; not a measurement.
{"formula": "Ba3LaS4", "space_group": "P2/c", "property": "Raman spectrum", "method": {"name": "harmonic modes at Γ, from force constants by displacements in r²SCAN+rVV10", "program": "The DFT code, with our own scripts for the modes and their symmetries", "known_error": "In our tests on 8 metals, half of 23 measured Raman lines were met within 2.1%, but three were 13 to 15% off."}, "notes": ["Only a few kinds of bond are examined in naming a mode's motion, so it may also stretch others.", "The lines' areas aren't calculated.", "The k-points can move a metal's low modes far: in our tests a denser mesh raised one by half in one metal, and made a large imaginary one real in another."], "caution": "Some of these results are doubtful; see the notes after them.", "structure": {"cell": {"a": 7.665, "b": 8.827, "c": 7.601, "beta": 109.54}, "sites": [["Ba", "2e", 0, 0.1236, 0.25], ["Ba", "2e", 0, 0.6241, 0.25], ["Ba", "2f", 0.5, 0.376, 0.25], ["La", "2f", 0.5, 0.8767, 0.25], ["S", "4g", 0.2599, 0.361, 0.5128], ["S", "4g", 0.271, 0.1153, 0.9983]], "relaxed_in": "r²SCAN+rVV10", "starting_structure": "a calculated one from the Alexandria database"}, "values": {"lines_allowed_by_symmetry": 24, "strongest_line_cm-1": null, "strongest_line_percent_of_area": null, "strongest_line_efficiency_1e-9_per_cm_per_sr": null, "total_efficiency_1e-9_per_cm_per_sr": null, "lines": [{"frequency_cm-1": 70, "symmetry": "Bg", "kinetic_energy_and_motion": "Ba 85%"}, {"frequency_cm-1": 71, "symmetry": "Bg", "kinetic_energy_and_motion": "Ba 80%"}, {"frequency_cm-1": 71, "symmetry": "Ag", "kinetic_energy_and_motion": "Ba 82%"}, {"frequency_cm-1": 81, "symmetry": "Bg", "kinetic_energy_and_motion": "Ba 66%, La 30%"}, {"frequency_cm-1": 84, "symmetry": "Ag", "kinetic_energy_and_motion": "Ba 86%"}, {"frequency_cm-1": 90, "symmetry": "Bg", "kinetic_energy_and_motion": "Ba 83%, La 15%"}, {"frequency_cm-1": 92, "symmetry": "Bg", "kinetic_energy_and_motion": "Ba 52%, La 41%"}, {"frequency_cm-1": 93, "symmetry": "Ag", "kinetic_energy_and_motion": "Ba 48%, La 46%"}, {"frequency_cm-1": 99, "symmetry": "Bg", "kinetic_energy_and_motion": "Ba 92%"}, {"frequency_cm-1": 111, "symmetry": "Bg", "kinetic_energy_and_motion": "La 50%, Ba 48%"}, {"frequency_cm-1": 116, "symmetry": "Ag", "kinetic_energy_and_motion": "Ba 69%, La 28%"}, {"frequency_cm-1": 137, "symmetry": "Bg", "kinetic_energy_and_motion": "Ba 66%, La 31%"}, {"frequency_cm-1": 174, "symmetry": "Bg", "kinetic_energy_and_motion": "S 92%; stretches La–S and Ba–S"}, {"frequency_cm-1": 179, "symmetry": "Ag", "kinetic_energy_and_motion": "S 91%; stretches La–S and Ba–S"}, {"frequency_cm-1": 182, "symmetry": "Bg", "kinetic_energy_and_motion": "S 96%; stretches La–S and Ba–S"}, {"frequency_cm-1": 190, "symmetry": "Ag", "kinetic_energy_and_motion": "S 100%"}, {"frequency_cm-1": 190, "symmetry": "Bg", "kinetic_energy_and_motion": "S 92%"}, {"frequency_cm-1": 207, "symmetry": "Bg", "kinetic_energy_and_motion": "S 96%; stretches Ba–S"}, {"frequency_cm-1": 210, "symmetry": "Bg", "kinetic_energy_and_motion": "S 90%; stretches Ba–S"}, {"frequency_cm-1": 212, "symmetry": "Ag", "kinetic_energy_and_motion": "S 87%; stretches Ba–S"}, {"frequency_cm-1": 214, "symmetry": "Ag", "kinetic_energy_and_motion": "S 100%; stretches Ba–S"}, {"frequency_cm-1": 214, "symmetry": "Bg", "kinetic_energy_and_motion": "S 91%; stretches Ba–S"}, {"frequency_cm-1": 224, "symmetry": "Ag", "kinetic_energy_and_motion": "S 100%; stretches Ba–S"}, {"frequency_cm-1": 241, "symmetry": "Ag", "kinetic_energy_and_motion": "S 100%; stretches Ba–S"}], "optical_modes_by_where_symmetry_allows_them": {"Raman": "10Ag + 14Bg", "infrared": "9Au + 12Bu"}}, "ground_state": {"method": "r²SCAN+rVV10", "program": "dft", "energy_above_hull_meV_per_atom": 30, "magnetic_order": "none"}, "notes_on_the_results": {"notes": ["In r²SCAN+rVV10 the crystal has no gap, so any laser would be in resonance.", "A separate calculation of its harmonic spectrum, by frozen waves, found no imaginary mode at its own wavevectors."]}, "run_times": {"this_property": ["r²SCAN+rVV10 finite-difference Γ-point phonons with their ground state (16 atoms, 192 k-points): 26 min on 16 vCPUs (Intel Xeon)."]}}